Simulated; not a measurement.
{"material": "GaSe-type GaInSe₂ (Se–In–Ga–Se from the bottom) on SnSe₂, parallel", "series": ["One layer on SnSe₂, parallel, on a common lattice: the upper layer changes", "GaSe-type GaInSe₂ (Se–In–Ga–Se from the bottom) on one layer, parallel, on a common lattice: the lower layer changes"], "method": "Plane-wave PAW DFT in VASP, with static nuclei and a dipole correction, for a free-standing stack. It's relaxed in r²SCAN+rVV10 at 480 eV and 12×12 k-points, and again in each of rev-vdW-DF2, optB86b-vdW and LDA, on that method's own lattice. The layers are strained to one lattice, at which their tensions cancel, so there is no moiré. HSE06-D3(BJ) gives single points on the r²SCAN+rVV10 structures, at 350 eV and 9×9 k-points. Levels are generalised Kohn–Sham ones, on the mesh and the lines of symmetry, or for HSE06 on its mesh and at the main method's edges and valleys. Spin–orbit coupling is left out unless it's named, and starts with spin were tried in r²SCAN+rVV10. Each layer's type of structure is assumed, and it may never have been made in that form. The whole upper layer is shifted along the cell's long diagonal, and at each shift only its mean place in the plane is held. Each stacking keeps its symmetry, which in the hollows is threefold. Barriers and stresses are read from a Fourier series through those energies and slopes. Real bilayers switch by moving their walls, so the barrier gives no coercive field. The FFT grids are set by hand, so that compared runs share them, and VASP warns wherever one is under its accurate size.", "definitions": "In the eclipsed stacking the facing anions lie over each other, and the hollow ones are a third and two thirds of the cell's long diagonal from it. A stacking's letters are its planes' sites from the bottom, with capitals for the anions and a space between layers. Two layers are parallel if the sites run the same way from the first plane of each to its second. The binding energy is against the layers alone on the same lattice, per area of one interface, and a spacing is between the facing planes of atoms. The potential's step is the electrostatic potential in the vacuum above less that below, and so is positive where the dipole points up. An electron's vacuum level is that much higher below than above. The polarisation is the dipole per area, which is ε₀ times the step. The moved electrons are those that cross the middle of a gap as the layers are put together.", "known_errors": ["Against measurements, r²SCAN+rVV10's mean absolute error, as a share of their mean, is 16% for the steps of BN's and four dichalcogenides' parallel stacks of 2 to 6 layers (chiefly Wang et al., arXiv:2108.07659, and Cao et al., arXiv:2407.20303; 14 values, mostly too low; 18% in changes between like cases, with 13 of 16 the right way; mark met); 2.8% for a BN bilayer's steps up to 1.7 GPa (arXiv:2609.30491; 5 values, mostly too high; 13% in changes between like cases, with 10 of 10 the right way; mark met); 6% for the splittings at K between the layers of WSe₂ (2 values; 36% in changes between like cases, with 1 of 1 the right way; mark met); 7% for bilayers' shear modes (10 values, mostly too low; 29% in changes between like cases, with 4 of 4 the right way; mark met); 6% for their breathing modes (7 values, mostly too low; 48% in changes between like cases, with 5 of 5 the right way; mark met); 51% for a shear wall's width in WS₂ (Weston et al., arXiv:1911.12664, who don't define it; 1 value, too high; mark missed); 0.3% for hexagonal layers' lattice constants, against their bulk crystals' (11 values, mostly too high; 2.2% in changes between like cases, with 53 of 53 the right way; mark met); 1.6% for the distances between layers' middles, against their bulk crystals' (13 values, mostly too high; 3.4% in changes between like cases, with 67 of 67 the right way; mark met). The marks are our own, and were set beforehand.", "Barriers and binding energies weren't checked against measurements. In an early sample of these bilayers, the bridge's energy differs from the RPA's by 6% (40 cases, and 30% at worst) in r²SCAN+rVV10, and by 77% (40 cases, mostly above, and 124% at worst) in HSE06-D3(BJ). Neither the RPA nor HSE06-D3(BJ) has its own spacings, on which that energy depends steeply.", "The LDA has no long-range dispersion. Its binding energies in an early sample of bilayers differ from r²SCAN+rVV10's by 34% (144 cases, mostly below, and 50% at worst).", "In an early sample, Quantum ESPRESSO differs from VASP by 7% (47 cases, mostly below, and at worst −9.9 against +1.9 mV) in the step, and 11% (56 cases, mostly below, and 18% at worst) in the bridge's energy. Each such percentage is the sum of the differences' sizes over the sum of the values'. A later case can differ by more than the sample's worst.", "A Janus layer's own step differs between the codes through Quantum ESPRESSO's potentials, which were made for PBE. In one MoSSe layer its step is 11% under VASP's with PseudoDojo's and 5% over with SG15's, while harder potentials move VASP's by under 2%.", "Band edges and gaps weren't checked against measurements. These methods' gaps, HSE06's included, are usually under a free layer's quasiparticle gap."], "layers_from_the_bottom": [{"layer": "SnSe₂", "structure": "octahedral (T)", "r²SCAN+rVV10": {"own_lattice_constant_A": 3.816, "strain_percent": 0.74, "size_of_its_own_step_V": 0.0}}, {"layer": "GaSe-type GaInSe₂ (Se–In–Ga–Se from the bottom)", "structure": "of GaSe's type", "r²SCAN+rVV10": {"own_lattice_constant_A": 3.873, "strain_percent": -0.74, "size_of_its_own_step_V": 0.282}}], "symmetry": "The two hollow stackings aren't related by symmetry, so they can differ in energy, and their dipoles needn't be opposite.", "lattice_constant_A": {"r²SCAN+rVV10": 3.844, "rev-vdW-DF2": 3.871, "optB86b-vdW": 3.862, "LDA": 3.797}, "binding_energy_in_the_lower_hollow_meV_per_A2": {"r²SCAN+rVV10": 15.41, "LDA": 11.4}, "stackings": {"first hollow": {"sites": "AbC AbbA", "spacing_A": {"r²SCAN+rVV10": 3.149, "rev-vdW-DF2": 2.986, "optB86b-vdW": 2.999, "LDA": 2.828}, "potential's_step_mV": {"r²SCAN+rVV10": 320.2, "rev-vdW-DF2": 312.6, "optB86b-vdW": 313.5, "LDA": 338.5, "HSE06-D3(BJ)": 311.1}, "upward_force_left_on_the_upper_layer_eV_per_A_per_cell": {"HSE06-D3(BJ)": -0.103}, "electrons_moved_up_1e12_per_cm2": {"r²SCAN+rVV10": [-1.24]}, "shear_mode_of_rigid_layers_per_cm": {"r²SCAN+rVV10": 13.8, "optB86b-vdW": 15.3, "LDA": 17.3}, "breathing_mode_of_rigid_layers_per_cm": {"r²SCAN+rVV10": 24.2, "rev-vdW-DF2": 24.7, "optB86b-vdW": 24.7, "LDA": 26.4}, "gap_eV": {"r²SCAN+rVV10": 0.948, "rev-vdW-DF2": 0.594, "rev-vdW-DF2 with spin–orbit coupling": 0.577, "optB86b-vdW": 0.629, "LDA": 0.569, "HSE06": 1.342}, "valence_and_conduction_edges_against_the_vacuum_above_eV": {"r²SCAN+rVV10": [-5.911, -4.963], "rev-vdW-DF2": [-5.786, -5.192], "rev-vdW-DF2 with spin–orbit coupling": [-5.754, -5.178], "optB86b-vdW": [-5.755, -5.126], "LDA": [-5.69, -5.122], "HSE06": [-6.146, -4.804]}, "their_places": {"r²SCAN+rVV10": ["0.25 of the way from Γ to K, with 23% and 77% on the layers from the bottom", "M, with 97% and 3% on the layers from the bottom"], "rev-vdW-DF2 with spin–orbit coupling": ["0.25 of the way from Γ to K, with 31% and 69% on the layers from the bottom", "M, with 95% and 5% on the layers from the bottom"], "HSE06": ["0.25 of the way from Γ to K, with 24% and 76% on the layers from the bottom", "M, with 97% and 3% on the layers from the bottom"]}}, "second hollow": {"sites": "AbC BccB", "energy_over_the_first_hollow_meV_per_cell": {"r²SCAN+rVV10": 0.7, "LDA": 8.46, "HSE06-D3(BJ)": 6.09}, "spacing_A": {"r²SCAN+rVV10": 3.18, "rev-vdW-DF2": 3.066, "optB86b-vdW": 3.071, "LDA": 2.925}, "potential's_step_mV": {"r²SCAN+rVV10": 318.3, "rev-vdW-DF2": 303.1, "optB86b-vdW": 305.4, "LDA": 330.0, "HSE06-D3(BJ)": 309.8}, "upward_force_left_on_the_upper_layer_eV_per_A_per_cell": {"HSE06-D3(BJ)": -0.098}, "electrons_moved_up_1e12_per_cm2": {"r²SCAN+rVV10": [-1.31]}, "shear_mode_of_rigid_layers_per_cm": {"r²SCAN+rVV10": 13.3, "optB86b-vdW": 13.5, "LDA": 14.7}, "breathing_mode_of_rigid_layers_per_cm": {"r²SCAN+rVV10": 25.3, "rev-vdW-DF2": 25.8, "optB86b-vdW": 25.8, "LDA": 27.6}, "gap_eV": {"r²SCAN+rVV10": 0.928, "rev-vdW-DF2": 0.574, "rev-vdW-DF2 with spin–orbit coupling": 0.553, "optB86b-vdW": 0.61, "LDA": 0.552, "HSE06": 1.332}, "valence_and_conduction_edges_against_the_vacuum_above_eV": {"r²SCAN+rVV10": [-5.925, -4.997], "rev-vdW-DF2": [-5.821, -5.247], "rev-vdW-DF2 with spin–orbit coupling": [-5.785, -5.233], "optB86b-vdW": [-5.787, -5.177], "LDA": [-5.742, -5.19], "HSE06": [-6.161, -4.829]}, "their_places": {"r²SCAN+rVV10": ["0.25 of the way from Γ to K, with 22% and 78% on the layers from the bottom", "M, with 97% and 3% on the layers from the bottom"], "rev-vdW-DF2 with spin–orbit coupling": ["0.25 of the way from Γ to K, with 29% and 71% on the layers from the bottom", "M, with 96% and 4% on the layers from the bottom"], "HSE06": ["0.25 of the way from Γ to K, with 22% and 78% on the layers from the bottom", "M, with 98% and 2% on the layers from the bottom"]}}, "bridge": {"sites": "midway between the hollows", "energy_over_the_first_hollow_meV_per_cell": {"r²SCAN+rVV10": 16.18, "LDA": 23.98, "HSE06-D3(BJ)": 28.87}, "spacing_A": {"r²SCAN+rVV10": 3.29, "LDA": 3.028}, "potential's_step_mV": {"r²SCAN+rVV10": 309.0, "LDA": 319.2, "HSE06-D3(BJ)": 301.9}, "upward_force_left_on_the_upper_layer_eV_per_A_per_cell": {"HSE06-D3(BJ)": -0.097}}, "eclipsed": {"sites": "AbC CaaC", "energy_over_the_first_hollow_meV_per_cell": {"r²SCAN+rVV10": 76.32, "LDA": 82.91, "HSE06-D3(BJ)": 128.44}, "spacing_A": {"r²SCAN+rVV10": 3.865, "rev-vdW-DF2": 3.758, "optB86b-vdW": 3.754, "LDA": 3.692}, "potential's_step_mV": {"r²SCAN+rVV10": 271.4, "rev-vdW-DF2": 235.1, "optB86b-vdW": 240.3, "LDA": 256.2, "HSE06-D3(BJ)": 272.5}, "upward_force_left_on_the_upper_layer_eV_per_A_per_cell": {"HSE06-D3(BJ)": -0.081}}}, "sliding_between_the_hollows": {"change_in_the_step_from_the_first_to_the_second_mV": {"r²SCAN+rVV10": -1.9, "rev-vdW-DF2": -9.6, "optB86b-vdW": -8.1, "LDA": -8.5, "HSE06-D3(BJ)": -1.2}, "half_the_change_in_polarisation_pC_per_m": {"r²SCAN+rVV10": 0.008, "rev-vdW-DF2": 0.042, "optB86b-vdW": 0.036, "LDA": 0.038, "HSE06-D3(BJ)": 0.005}, "methods_agree_on_that_change's_sign": "yes", "methods_agree_on_the_lower_hollow": "yes", "barrier_from_the_lower_hollow_meV_per_cell": {"r²SCAN+rVV10": 16.18, "LDA": 24.1}, "barrier_from_the_lower_hollow_meV_per_A2": {"r²SCAN+rVV10": 1.264, "LDA": 1.93}, "barrier_from_the_higher_hollow_meV_per_cell": {"r²SCAN+rVV10": 15.48, "LDA": 15.64}, "largest_shear_stress_out_of_the_lower_hollow_MPa": {"r²SCAN+rVV10": 294.0, "LDA": 430.0}}, "r²SCAN+rVV10_along_the_long_diagonal": {"shift_from_the_eclipsed_stacking_A": [0.0, 1.11, 2.219, 2.774, 3.329, 3.884, 4.439, 5.548], "energy_meV_per_cell": [76.32, 48.35, 0.0, 9.2, 16.18, 9.5, 0.7, 48.36], "spacing_A": [3.865, 3.567, 3.149, 3.225, 3.29, 3.243, 3.18, 3.574], "potential's_step_mV": [271.4, 289.5, 320.2, 315.3, 309.0, 311.7, 318.3, 286.6]}, "r²SCAN+rVV10_structure_in_the_first_hollow": {"cell_A": [[3.329, -1.922, 0.0], [3.329, 1.922, 0.0], [0.0, 0.0, 26.0]], "fractional_positions": {"Se": "0.0000 0.0000 0.2803; 0.6667 0.6667 0.4013; 0.0000 0.0000 0.5224; 0.0000 0.0000 0.7189", "Sn": "0.3333 0.3333 0.3407", "In": "0.3333 0.3333 0.5749", "Ga": "0.3333 0.3333 0.6754"}}, "run_times": ["r²SCAN+rVV10 relaxation in VASP, 10 runs (3 to 4 atoms): 83 to 570 s each on 8 vCPUs (AMD EPYC, Intel Xeon).", "r²SCAN+rVV10 relaxation in VASP, 10 runs (4 to 7 atoms): 434 to 1,005 s each on 16 vCPUs (AMD EPYC, Intel Xeon).", "r²SCAN+rVV10 single point and bands in VASP, 2 runs (7 atoms): 290 to 510 s each on 32 vCPUs (AMD EPYC).", "r²SCAN+rVV10 single points in VASP, 2 runs (7 atoms): 833 to 945 s each on 16 vCPUs (AMD EPYC).", "rev-vdW-DF2 relaxation in VASP, 13 runs (3 to 7 atoms): 34 to 1,156 s each on 8 vCPUs (AMD EPYC).", "rev-vdW-DF2 relaxation in VASP, 5 runs (7 atoms): 356 to 468 s each on 16 vCPUs (AMD EPYC, Intel Xeon).", "rev-vdW-DF2 single point and bands in VASP, 2 runs (7 atoms): 197 to 245 s each on 16 vCPUs (AMD EPYC).", "rev-vdW-DF2 single point and bands with spin–orbit coupling in VASP, 2 runs (7 atoms): 776 to 975 s each on 32 vCPUs (AMD EPYC).", "rev-vdW-DF2 single points in VASP, 2 runs (7 atoms): 599 to 654 s each on 8 vCPUs (AMD EPYC, Intel Xeon).", "optB86b-vdW relaxation in VASP, 13 runs (3 to 7 atoms): 55 to 361 s each on 8 vCPUs (AMD EPYC, Intel Xeon).", "optB86b-vdW relaxation in VASP, 5 runs (7 atoms): 380 to 468 s each on 16 vCPUs (AMD EPYC).", "optB86b-vdW single point and bands in VASP, 2 runs (7 atoms): 139 s each on 16 vCPUs (AMD EPYC).", "optB86b-vdW single points in VASP, 2 runs (7 atoms): 538 to 916 s each on 8 vCPUs (AMD EPYC).", "LDA relaxation in VASP, 13 runs (3 to 7 atoms): 24 to 1,266 s each on 8 vCPUs (AMD EPYC, Intel Xeon).", "LDA relaxation in VASP, 5 runs (7 atoms): 314 to 435 s each on 16 vCPUs (AMD EPYC, Intel Xeon).", "LDA single point and bands in VASP, 2 runs (7 atoms): 103 to 190 s each on 16 vCPUs (AMD EPYC).", "LDA single points in VASP, 2 runs (7 atoms): 551 to 780 s each on 8 vCPUs (AMD EPYC).", "HSE06-D3(BJ) single point in VASP, 4 runs (7 atoms): 1,460 to 2,317 s each on 32 vCPUs (AMD EPYC).", "r²SCAN+rVV10 single points with spin in VASP, 2 runs (7 atoms): 478 to 874 s each on 16 vCPUs (AMD EPYC).", "r²SCAN+rVV10 single points of the layers, together and alone, in VASP, 2 runs (7 atoms): 376 to 401 s each on 16 vCPUs (AMD EPYC).", "r²SCAN+rVV10 relaxation in VASP (7 atoms): 619 s on 32 vCPUs (AMD EPYC)."]}